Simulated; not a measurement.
{"formula": "Nd(OH)3", "space_group": "P6_3/m", "property": "elastic stiffness", "method": {"name": "r²SCAN, from the stresses under strains of about 1% with the atoms relaxed, at 0 K", "program": "our DFT code", "known_error": "In our tests of r²SCAN on semiconductors and insulators without moments, the bulk modulus was typically 6% from the measured one (167 crystals), and the shear modulus 4%, mostly too high (57)."}, "notes": ["The constants are the independent ones, in Voigt's notation, with x along a and y in the plane of a and b.", "The first three moduli are a polycrystal's, as Hill's means of Reuss's and Voigt's bounds, and they give the sound speeds and the Debye temperature. The hydrostatic bulk modulus is a single crystal's, in the limit of zero pressure. The minimum conductivity is Cahill's estimate of what vibrations alone would carry in the same solid fully disordered, at high temperature, and isn't the crystal's.", "An elastically stable crystal can still have unstable vibrations.", "With 4f held in the core, any softening from those electrons' order or their response to a strain is left out. In our tests on 19 such crystals of trivalent lanthanides, eight of them elements, the bulk modulus was typically 4% from the measured one.", "The remaining notes are on the crystal's structure and ground state.", "Nd is calculated as trivalent, with its 4f electrons held in the core, so their moment and levels are left out. Its PAW file is pslibrary's, regenerated with an added f projector that was set by agreement with VASP.", "The gap in r²SCAN is usually too narrow, but the 4f levels that are left out, above all Pr's and Tb's, can really lie inside a wide gap, and make the real one narrower still."], "caution": "The crystal's structure or ground state is in some doubt; see the notes after the results.", "structure": {"cell": {"a": 6.446, "c": 3.727}, "sites": [["Nd", "2c", "1/3", "2/3", 0.25], ["O", "6h", 0.3926, 0.082, 0.25], ["H", "6h", 0.2752, 0.1326, 0.25]], "relaxed_in": "r²SCAN", "starting_structure": "a calculated one from the Materials Project"}, "values": {"bulk_modulus_GPa": 72.4, "shear_modulus_GPa": 26.6, "young_modulus_GPa": 71.0, "poisson_ratio": 0.34, "elastically_stable": true, "elastic_constants_GPa": {"C11": 105, "C12": 43.0, "C13": 52.7, "C33": 161, "C44": 17.8}, "density_g_per_cm3": 4.84, "hydrostatic_bulk_modulus_GPa": 70.6, "bulk_modulus_bounds_GPa": [70.6, 74.3], "shear_modulus_bounds_GPa": [24.9, 28.3], "universal_anisotropy_index": 0.73, "bulk_over_shear_modulus": 2.73, "young_moduli_along_x_y_z_GPa": [80.6, 80.6, 124], "linear_compressibilities_along_x_y_z_per_TPa": [5.91, 5.91, 2.34], "longitudinal_sound_speed_km_per_s": 4.72, "transverse_sound_speed_km_per_s": 2.34, "mean_sound_speed_km_per_s": 2.63, "debye_temperature_K": 369, "minimum_lattice_thermal_conductivity_W_per_m_K": 1.2}, "measured": ["Measured: density 4920 kg/m³, or 4.92 g/cm³ (hexagonal).", "Measured: density 4920 kg/m³ (hexagonal).", "Measured: density 4.95 g/cm³."], "ground_state": {"method": "r²SCAN", "program": "our DFT code", "energy_above_hull_meV_per_atom": 0, "magnetic_order_without_4f_moments": "none"}, "notes_on_the_results": {"notes": ["The remaining notes are on the crystal's structure and ground state.", "Learned potentials relaxed some other structures of this formula and put them higher, and DFT didn't calculate them, so one may still be lower."]}, "run_times": {"this_property": ["Our DFT code, r²SCAN relaxation in a fixed cell for the elastic constants, 5 runs (14 atoms, 200 k-points): from 3 s (1 step) to 17 s (5 steps) on 16 vCPUs (AMD EPYC), summing to 46 s."]}}